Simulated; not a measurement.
{"formula": "Mg8In2Ga", "space_group": "Immm", "property": "optical response and colour of a metal", "method": {"name": "r²SCAN", "program": "dft", "known_error": "In our tests on 21 metals, its reflectance near 633 nm missed the measured one by 4 percentage points in the median, but by 19 to 28 in copper, TiN and AuAl₂, and in an earlier test by 38 in VN."}, "notes": ["The spectrum is that of independent particles, without local fields or spin–orbit coupling. The free electrons' damping isn't calculated, but taken as 0.1 eV. The transitions between bands are smeared by 0.1 eV, and their lifetimes, which would smooth peaks and dips, are left out.", "A reflectance is a flat surface's at normal incidence, and the colour is that of its mirror reflection in daylight. They and ε are means over polarisations. The film is free-standing and has that mean ε, and the sunlight is AM1.5G. The sphere is far smaller than the wavelength, and a value for a range is a mean over photon energy.", "The lowest plasmon is taken as the first energy at which ε₁ rises through zero with an ε₂ under 2, or under 5 if that zero is sharp. The strongest peak of energy loss can lie far higher. Over 8 eV ε₁ often grazes zero, so the plasmon can be many eV wide, and another zero could have counted. Its energy hasn't been tested against measurement."], "values": {"unscreened_plasma_energy_of_free_electrons_eV": 5.18, "least_unscreened_plasma_energy_over_polarisations_eV": 5.03, "polarisation_of_plasmon_and_onset": "none, as they are those of the mean ε", "lowest_plasmon_eV": 11.54, "interband_onset_eV": null, "reflectance_percent": {"450 nm": 82, "550 nm": 79, "633 nm": 77, "650 nm": 77}, "permittivity_at_633_nm": {"ε1": -28, "ε2": 40}, "interband_ε2": {"0.5 eV": 65, "0.75 eV": 39, "1 eV": 32, "1.25 eV": 53, "1.5 eV": 71, "2 eV": 37, "3 eV": 8.5, "5 eV": 1.2}, "plasmonic_quality_−ε1/ε2_at_633_nm": 0.7, "colour_CIELAB": {"L*": 91, "a*": 0, "b*": -2, "C*": 2}, "sunlight_absorbed_by_an_opaque_piece_percent": 25, "daylight_through_a_10_nm_film_percent": 10, "width_of_hyperbolic_range_eV": 0.0, "absorption_of_a_small_sphere_in_water_um2_per_um3": {"400 to 700 nm": 6.1, "700 to 1350 nm": 2.5}, "mean_interband_ε2_from_800_to_2500_nm": 49}, "structure": {"cell": {"a": 4.978, "b": 6.584, "c": 14.812}, "sites": [["Mg", "4g", 0, 0.2484, 0], ["Mg", "4i", 0, 0, 0.1812], ["Mg", "8l", 0, 0.2415, 0.3584], ["In", "4j", 0.5, 0, 0.3218], ["Ga", "2b", 0, 0.5, 0.5]], "relaxed_in": "r²SCAN", "starting_structure": "a calculated one from the Alexandria database"}, "ground_state": {"method": "r²SCAN", "program": "dft", "energy_above_hull_meV_per_atom": 31, "magnetic_order": "none"}, "notes_on_the_results": {"notes": ["The free electrons' plasma energy is 5.18 eV (5.4 along a, 5.0 along b and 5.2 along c). The mean ε₁ first rises through zero at 0.96 eV, but with an ε₂ of 34 that is too damped to count as a plasmon. The lowest zero that is sharp, or has little loss, is the plasmon at 11.54 eV.", "Up to 8 eV, the mean ε₂ of the transitions between bands has a local peak of 71 at 1.5 eV. It is already over 1 at 0.3 eV, the lowest energy that is looked at, so no onset is given. A clear window, in which it stays under 1 just above the plasmon, is looked for only where the plasmon lies under 5 eV.", "At 633 nm, depending on the polarisation, it reflects 80% along a, 74% along b and 78% along c, a contrast of 7 points by the unrounded values.", "The absorption of a small sphere of it in water has no strong, clear peak between 0.5 and 5 eV, but rises to 117 μm² per μm³ by 5 eV. The sphere's plasmon needs ε₁ near −3.5 and a small ε₂.", "From 1.37 eV to 1.52 eV, ε₁ is negative for one polarisation and positive for another. But to count as hyperbolic it has to be larger in size than ε₂ in both, and no such range is 0.05 eV wide. Within that stretch it comes nearest at 1.46 eV, where ε is −12 + 77i along a, 8.6 + 62i along b and 7.0 + 76i along c."]}, "run_times": {"this_property": ["r²SCAN single point with independent-particle optics (11 atoms, 240 k-points, 120-point k-mesh for the optics, 130 bands, k·p interpolation between the k-points): 50 s on 4 vCPUs (AMD EPYC)."]}}